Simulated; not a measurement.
{"formula": "Co2Ga5", "space_group": "P6_3/mmc", "property": "electric field gradients and quadrupole couplings", "method": {"name": "r²SCAN", "program": "dft", "known_error": "In our tests on 74 crystals, 83 quadrupole couplings of various elements lay typically 10% from the measured ones, and within 25% four times in five, though small ones can be far off."}, "notes": ["The gradients are for atoms at rest. Vzz is the tensor's principal value of largest size. A coupling is the size of eQVzz/h, for the isotope's tabulated quadrupole moment Q (Stone, IAEA, INDC(NDS)-0833, 2021). A site's number counts its element's sites in the structure's order.", "The remaining notes are on the crystal's structure and ground state.", "r²SCAN puts the magnetic metals Cr, Fe and Co too low in energy beside many of their compounds, so one that has been made can seem unstable, most of all where that element is among its competing phases."], "caution": "Some of these results are doubtful; see the notes after them.", "structure": {"cell": {"a": 7.651, "c": 7.586}, "sites": [["Co", "2c", "1/3", "2/3", 0.25], ["Co", "6h", 0.8698, 0.7396, 0.25], ["Ga", "2a", 0, 0, 0], ["Ga", "6h", 0.5316, 0.0632, 0.25], ["Ga", "12k", 0.1948, 0.3896, 0.0576]], "relaxed_in": "r²SCAN", "starting_structure": "a guess, made by putting other elements into another crystal's structure, and relaxing or resizing it with learned potentials"}, "values": {"sites": {"Co1": {"Vzz_1e21_V_per_m2": -1.41, "asymmetry": 0.0, "isotope": "59Co", "quadrupole_coupling_size_MHz": 14.3, "highest_NQR_line_MHz": 3.07}, "Co2": {"Vzz_1e21_V_per_m2": 1.28, "asymmetry": 0.68, "isotope": "59Co", "quadrupole_coupling_size_MHz": 13.0, "highest_NQR_line_MHz": 2.64}, "Ga1": {"Vzz_1e21_V_per_m2": -8.17, "asymmetry": 0.0, "Vzz_axis": "along c", "isotope": "69Ga", "quadrupole_coupling_size_MHz": 33.8, "highest_NQR_line_MHz": 16.9}, "Ga2": {"Vzz_1e21_V_per_m2": -11.3, "asymmetry": 0.63, "Vzz_axis": "at right angles to c (towards a neighbouring Co)", "isotope": "69Ga", "quadrupole_coupling_size_MHz": 46.6, "highest_NQR_line_MHz": 24.8}, "Ga3": {"Vzz_1e21_V_per_m2": -8.53, "asymmetry": 0.47, "Vzz_axis": "towards a neighbouring Co", "isotope": "69Ga", "quadrupole_coupling_size_MHz": 35.2, "highest_NQR_line_MHz": 18.2}}}, "ground_state": {"method": "r²SCAN", "program": "dft", "energy_above_hull_meV_per_atom": 65, "magnetic_order": "none"}, "notes_on_the_results": {"notes": ["By Löwdin's projections, Ga1's p orbital along the axis of Vzz holds 0.98 electrons, and the two across it 0.71 each on average; Ga2's p orbital along the axis of Vzz holds 0.80 electrons, and the two across it 0.62 each on average; Ga3's p orbital along the axis of Vzz holds 0.80 electrons, and the two across it 0.69 each on average. These counts move charge from anions to cations, so they compare only between sites with like neighbours, and to about 0.03 electron. In our tests such counts followed large changes of a gradient, but not always those of about 10%.", "At Co1 and Co2, a coarser mesh of k-points may change the gradient by up to a quarter, or by 0.04 × 10²¹ V/m² where it is small."]}, "run_times": {"this_property": ["r²SCAN single point with electric field gradients, 2 runs (28 atoms): 25 s (6×6×6 k-mesh) and 41 s (7×7×7 k-mesh) on 16 vCPUs (Intel Xeon).", "r²SCAN single point (28 atoms, 7×7×7 k-mesh): 54 s on 16 vCPUs (Intel Xeon).", "Together these used 32 vCPU-minutes."]}}